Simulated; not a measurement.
{"material": "amorphous Si₈₃Al₁₇ oxynitride with 5% N", "nominal_atomic_percent": {"Al": 5.93, "N": 3.26, "O": 61.88, "Si": 28.94}, "how_its_cells_were_made": "The learned potential PET-MAD-S 1.6 cooled 6 melts of about 100 atoms (starting temperature 4000 to 4500 K) at 88 to 99 K/ps, with its pressure corrected to DFT's, to 45% of their starting temperature, and then to 300 K in a few ps. VASP, in r²SCAN+rVV10 without spin, then relaxed each glass's atoms and volume at 0 K. Springs kept the hot anions from pairing. So fast a quench leaves more disorder than a real glass has, and the composition may really crystallise or unmix.", "cell": "Number 4 of 6. One cell's values scatter about the glass's.", "atoms_in_the_cell": {"Al": 5, "N": 3, "O": 61, "Si": 29}, "structure": {"method": "A learned potential's quench, last relaxed in r²SCAN+rVV10 by our DFT code.", "cubic_cell_side_angstrom": 10.991, "positions_angstrom": {"Al": [[7.31, 9.3, 6.83], [9.82, 0.96, 10.14], [9.44, 10.88, 2.26], [10.88, 4.02, 9.58], [7.2, 1.98, 3.35]], "N": [[6.84, 7.62, 2.69], [10.87, 9.72, 2.26], [6.04, 0.81, 4.23]], "O": [[4.06, 2.01, 5.61], [3.92, 7.95, 0.42], [8.88, 9.36, 9.8], [8.42, 0.43, 3.65], [7.04, 9.25, 4.98], [7.87, 2.38, 7.23], [3.46, 3.95, 0.91], [10.67, 4.17, 1.87], [2.98, 9.6, 7.72], [7.21, 5.79, 9.45], [8.29, 10.01, 1.27], [6.52, 3.52, 10.41], [2.43, 7.58, 9.16], [10.51, 6.86, 2.32], [7.95, 0.05, 6.28], [9.6, 7.09, 8.94], [4.47, 5.17, 9.86], [4.59, 10.38, 5.88], [8.87, 8.83, 7.24], [5.83, 9.12, 7.68], [9.66, 5.13, 4.12], [0.32, 9.01, 8.34], [2.65, 3.68, 3.4], [6.07, 5.8, 0.78], [1.76, 7.53, 6.65], [5.91, 3.85, 6.44], [0.68, 8.15, 4.34], [8.35, 5.34, 1.9], [10.41, 6.55, 6.1], [9.71, 5.05, 10.33], [6.34, 8.98, 10.86], [10.24, 1.71, 6.23], [1.28, 8.57, 0.29], [10.74, 3.78, 7.89], [6.94, 2.35, 1.74], [8.25, 7.31, 0.27], [9.17, 8.61, 3.82], [8.24, 1.46, 10.6], [4.07, 10.17, 10.26], [3.35, 0.11, 3.84], [8.45, 4.75, 6.46], [4.76, 10.12, 1.78], [0.03, 10.91, 10.86], [2.18, 6.06, 0.14], [1.53, 5.77, 4.64], [2.25, 10.7, 1.41], [3.52, 4.53, 5.71], [5.67, 1.14, 10.69], [10.69, 2.59, 10.61], [1.5, 1.97, 7.81], [4.8, 0.49, 8.21], [3.85, 3.23, 7.93], [9.93, 1.55, 1.92], [3.9, 1.7, 1.98], [7.65, 3.08, 4.59], [9.56, 0.62, 8.44], [1.97, 3.97, 9.63], [3.17, 1.65, 9.89], [1.13, 3.35, 5.57], [7.87, 6.86, 5.19], [1.44, 2.36, 1.52]], "Si": [[6.9, 2.11, 0.15], [7.69, 7.97, 4.02], [7.32, 10.88, 4.71], [1.83, 8.48, 7.96], [6.05, 5.04, 10.35], [2.46, 7.62, 10.77], [9.11, 5.83, 5.48], [4.47, 0.67, 9.78], [3.55, 0.12, 2.24], [4.39, 3.38, 6.41], [0.86, 10.02, 0.93], [7.94, 9.03, 0.1], [2.85, 2.93, 1.99], [8.71, 6.22, 9.94], [0.38, 2.72, 6.85], [4.83, 9.28, 0.39], [0.85, 6.99, 5.44], [2.62, 2.64, 8.75], [4.49, 0.63, 4.87], [9.73, 8.66, 8.56], [8.95, 1.2, 7.1], [2.19, 4.32, 4.81], [10.62, 8.32, 3.12], [7.46, 3.51, 6.12], [7.27, 6.51, 1.6], [10.87, 2.66, 1.3], [3.08, 4.83, 10.63], [9.84, 5.38, 2.54], [4.52, 10.06, 7.44]]}}, "density": {"method": "The volume that VASP's r²SCAN+rVV10 gave after the learned potential's quench.", "known_error": "It was 4% from the measured density (root mean square) in 45 oxide glasses and dense films.", "g_per_cm3": 2.46}, "thermal_conductivity": {"method": "Calculated by the harmonic theory of Allen and Feldman, in r²SCAN+rVV10 without spin, by our plane-wave PAW DFT code. That relaxed the cell's atoms again at its volume, to 0.003 eV/Å, and found its force constants by perturbation theory, at 500 eV and Γ. They were interpolated to 4×4×4 wavevectors, with the long-ranged forces of the Born charges. A mode's diffusivity sums its couplings to the others by the heat flux, and we gave that sum's delta function a Gaussian's standard deviation of 1.5 meV, which is four spacings of the lower half of the modes. The modes have Bose–Einstein statistics, and the structure is frozen at every temperature. Anharmonicity, the long free paths of sound waves, any electrons' heat and a film's interfaces are left out.", "known_error": "It usually reads low, and it failed its check on films. For about 55 bulk oxide glasses at room temperature, it gave a median 0.8 of the measured value, and 0.65 to 1.1 for eight in ten. About a quarter of those were measured as diffusivities, which we multiplied by our own heat capacities. For 19 oxide and nitride films the median was 0.8 too, but that range was 0.5 to 1.6, and it predicted the changes between one laboratory's films no better than assuming none. In–Zn and In–Ga–Zn oxides read 0.45 to 0.75, and no oxide of Hf or Zr could be checked. Other temperatures are nearly unchecked, and the cold values can be much lower still, as Si₃N₄'s was at 100 K.", "at_300_k_w_per_m_k": 1.0, "along_x_y_and_z_at_300_k_w_per_m_k": [1.02, 0.98, 1.0], "by_temperature_w_per_m_k": {"100 K": 0.463, "150 K": 0.668, "200 K": 0.815, "250 K": 0.922, "300 K": 1.0, "400 K": 1.11, "500 K": 1.18, "600 K": 1.23}}, "dielectric_response": {"method": "Perturbation theory in r²SCAN+rVV10 by our DFT code, on a shifted 2×2×2 mesh, with the ions' part from the harmonic modes at Γ. One soft mode can dominate that part in a cell.", "known_error": "These weren't themselves checked against measurements. In 356 oxide cells both constants were a median 2% above those of a method in VASP, whose static constant erred by about 25% against measured oxides. That one was 1.6 to 1.8 times too high for five of nine films with much La or Zr, and only 0.4 to 0.6 of the four highest measured constants, those of Nb₂O₅, SrTa₂O₆, LaLuO₃ and a bismuth borate.", "electronic_dielectric_constant": 2.35, "static_dielectric_constant": 4.76, "mean_born_charges_e": {"Al": 2.75, "N": -1.87, "O": -1.67, "Si": 3.23}}, "run_times": ["r²SCAN+rVV10 relaxation, perturbation theory with a field and Allen–Feldman sums in our DFT code (98 atoms): 316 s on 16 vCPUs (AMD EPYC)."]}